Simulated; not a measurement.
{"formula": "Y3Fe2Al3O12", "space_group": "Ia-3d", "property": "phonon spectrum", "method": {"name": "harmonic phonons by finite displacements in r²SCAN+U", "program": "The DFT code for the forces and phonopy 4.13 for the interpolation, with our own scripts for the force constants and sums", "known_error": "In our tests of r²SCAN on magnetic insulators, mostly with a U, the highest optical frequency at Γ, without any longitudinal shift, was typically 1% from the measured one and at worst 35% (17 crystals), and the entropy, which lacks the spins' part, up to 22% too low (4)."}, "notes": ["The force constants are from frozen waves at 2 distinct wavevectors, on a superlattice that is at least 12 Å across.", "Its magnetic state has less symmetry than its space group, as has any distortion that comes with it, which can split modes, and where it makes two kinds of one named point, the softer is listed.", "The LO–TO splitting is from Born charges and ε∞ found by perturbation theory with PBEsol+U, on the crystal as relaxed in PBEsol+U, with a U of 3.5 eV on Fe, so the longitudinal modes and the highest frequency are less sure than the rest.", "The sums over the modes are given whether or not the crystal survives to each temperature, and leave out anharmonicity, thermal expansion and the spins' part.", "An instability between the calculated wavevectors could be missed, as could a weak one to a uniform strain.", "The Debye temperature is that of a Debye spectrum with the same mean frequency, and can lie far from the usual one, which rests on the sound waves.", "The dispersion's lines are in the reciprocal axes of the conventional cell, and run from Γ up to the wave that doubles the primitive cell. A point with * is interpolated, which is least sure for the lowest branches, and can make a real mode imaginary. At ζ = 0 the longitudinal modes have their shift for that direction. The moments make some equivalent directions unlike. Each line is only one of those, and its indices don't say which. Only the lowest and the highest modes are listed, and … stands for the rest.", "The remaining notes are on the crystal's structure and ground state.", "In our tests on oxides, the gap in r²SCAN with a U missed measured ones by 0.5 eV on average, and was about as often too wide as too narrow.", "r²SCAN+U can choose the wrong magnetic order, or give one to a crystal that really has none."], "structure": {"cell": {"a": 12.197}, "sites": [["Y", "24c", 0.125, 0, 0.25], ["Fe", "16a", 0, 0, 0], ["Al", "24d", 0.375, 0, 0.25], ["O", "96h", 0.0311, 0.0549, 0.654]], "relaxed_in": "r²SCAN+U (U = 2.5 eV on Fe)", "starting_structure": "a calculated one from the Open Quantum Materials Database"}, "values": {"has_imaginary_modes": false, "highest_frequency_cm-1": 836, "optical_frequencies_at_gamma_cm-1": [107, 107, 107, 116, 116, 116, 136, 136, 136, 137, 137, 137, 139, 139, 139, 142, 142, 142, 149, 152, 152, 156, 156, 156, 157, 157, 157, 158, 177, 177, 181, 181, 181, 184, 184, 184, 199, 199, 211, 211, 211, 212, 212, 212, 218, 218, 218, 229, 229, 229, 237, 243, 243, 243, 244, 249, 249, 249, 251, 251, 251, 258, 258, 262, 262, 263, 263, 263, 263, 267, 267, 267, 269, 269, 269, 283, 283, 283, 296, 296, 296, 297, 297, 298, 298, 298, 308, 308, 308, 315, 317, 317, 317, 324, 324, 324, 324, 325, 330, 331, 331, 331, 334, 334, 335, 335, 335, 340, 340, 344, 344, 344, 345, 345, 345, 351, 351, 351, 364, 364, 366, 368, 373, 377, 377, 377, 388, 388, 388, 396, 397, 397, 397, 397, 397, 400, 401, 404, 406, 408, 408, 408, 416, 416, 417, 423, 423, 423, 429, 429, 429, 442, 442, 442, 448, 448, 448, 476, 476, 476, 479, 479, 494, 497, 497, 507, 507, 508, 509, 509, 509, 513, 513, 518, 518, 518, 527, 527, 527, 532, 532, 532, 534, 561, 561, 574, 574, 574, 596, 666, 666, 666, 670, 670, 670, 674, 674, 674, 683, 683, 683, 694, 694, 694, 700, 700, 712, 712, 712, 713, 713, 713, 714, 714, 714, 724, 725, 725, 736, 736, 741, 741, 741, 751, 751, 754, 754, 754, 757, 763, 764, 764, 815, 823, 836, 836, 836], "frequencies_at_zone_boundary_cm-1": {"H": [101, 101, 101, 101, 101, 101, 103, 103, 106, 106, 106, 106, 138, 138, 138, 138, 138, 138, 141, 141, 141, 141, 164, 164, 164, 164, 177, 177, 177, 177, 177, 177, 179, 179, 179, 179, 179, 179, 190, 190, 194, 194, 194, 194, 194, 194, 216, 216, 216, 216, 216, 216, 227, 227, 243, 243, 244, 244, 253, 253, 258, 258, 258, 258, 258, 258, 262, 262, 262, 262, 262, 262, 279, 279, 286, 286, 286, 286, 286, 286, 291, 291, 291, 291, 292, 292, 292, 292, 292, 292, 309, 309, 309, 309, 309, 309, 328, 328, 328, 328, 338, 338, 338, 338, 338, 338, 348, 348, 348, 348, 348, 348, 349, 349, 349, 349, 350, 350, 351, 351, 368, 368, 370, 370, 370, 370, 370, 370, 379, 379, 379, 379, 384, 384, 384, 384, 384, 384, 409, 409, 409, 409, 409, 409, 410, 410, 410, 410, 427, 427, 433, 433, 433, 433, 433, 433, 454, 454, 454, 454, 454, 454, 502, 502, 502, 502, 502, 502, 509, 509, 509, 509, 514, 514, 514, 514, 514, 514, 525, 525, 525, 525, 525, 525, 535, 535, 571, 571, 571, 571, 571, 571, 664, 664, 664, 664, 678, 678, 678, 678, 684, 684, 684, 684, 684, 684, 703, 703, 703, 703, 703, 703, 717, 717, 717, 717, 717, 717, 720, 720, 733, 733, 733, 733, 733, 733, 766, 766, 766, 766, 766, 766, 786, 786, 822, 822, 822, 822, 822, 822]}, "dispersion_cm-1": {"(ζ, 0, 0)": {"ζ = 0": [0, 0, 0, 107, 107, 108, 116, 116, 116, 136, 136, 136, 137, 137, 137, 139, 139, 142, 142, 142, 143, 149, 152, 152, 156, 156, 156, 157, 157, 158, "…", 809, 815, 823, 836, 836, 836], "ζ = 1/2*": [58, 58, 104, 105, 109, 109, 114, 115, 115, 115, 122, 126, 126, 132, 132, 137, 137, 139, 139, 145, "…", 815, 823, 829, 830, 831], "ζ = 1": [101, 101, 101, 101, 101, 101, 103, 103, 106, 106, 106, 106, 138, 138, 138, 138, 138, 138, 141, 141, 141, 141, 164, 164, 164, 164, 177, 177, 177, 177, 177, 177, 179, 179, 179, 179, 179, 179, 190, 190, 194, 194, 194, 194, 194, 194, 216, 216, 216, 216, 216, 216, 227, 227, 243, 243, 243, 243, 253, 253, 258, 258, 258, 258, 258, 258, "…", 733, 733, 733, 733, 733, 733, 766, 766, 766, 766, 766, 766, 786, 786, 821, 821, 821, 821, 822, 822]}, "(ζ, ζ, 0)": {"ζ = 0": [0, 0, 0, 107, 107, 108, 116, 116, 116, 136, 136, 136, 137, 137, 137, 139, 139, 142, 142, 142, 143, 149, 152, 152, 156, 156, 156, 157, 157, 158, "…", 809, 815, 823, 836, 836, 836], "ζ = 1/4*": [42, 45, 75, 104, 107, 110, 114, 117, 119, 125, 128, 130, 132, 133, 135, "…", 814, 823, 831, 833, 834], "ζ = 1/2*": [79, 79, 84, 84, 116, 116, 116, 116, 123, 123, 128, 128, 129, 129, 132, 132, 142, 142, 143, 143, 151, 151, 153, 153, 158, 158, 161, 161, 172, 172, 173, 173, "…", 768, 768, 783, 783, 813, 813, 824, 824, 832, 832]}, "(ζ, ζ, ζ)": {"ζ = 0": [0, 0, 0, 107, 107, 108, 116, 116, 116, 136, 136, 136, 137, 137, 137, 139, 139, 142, 142, 142, 143, 149, 152, 152, 156, 156, 156, 157, 157, 158, "…", 809, 815, 823, 836, 836, 836], "ζ = 1/2*": [94, 94, 94, 94, 105, 105, 105, 105, 127, 127, 127, 127, 130, 130, 130, 130, 143, 143, 143, 143, 159, 159, 159, 159, 161, 161, 161, 161, 174, 174, 174, 174, 178, 178, 178, 178, 183, 183, 183, 183, 188, 188, 188, 188, 208, 208, 208, 208, 217, 217, 217, 217, 230, 230, 230, 230, 248, 248, 248, 248, "…", 737, 737, 737, 737, 742, 742, 742, 742, 752, 752, 752, 752, 800, 800, 800, 800, 829, 829, 829, 829], "ζ = 1": [101, 101, 101, 101, 101, 101, 103, 103, 106, 106, 106, 106, 138, 138, 138, 138, 138, 138, 141, 141, 141, 141, 164, 164, 164, 164, 177, 177, 177, 177, 177, 177, 179, 179, 179, 179, 179, 179, 190, 190, 194, 194, 194, 194, 194, 194, 216, 216, 216, 216, 216, 216, 227, 227, 243, 243, 243, 243, 253, 253, 258, 258, 258, 258, 258, 258, "…", 733, 733, 733, 733, 733, 733, 766, 766, 766, 766, 766, 766, 786, 786, 821, 821, 821, 821, 822, 822]}}, "density_of_states": {"bin_width_cm-1": 50, "percent_of_modes": [0, 1, 7, 10, 7, 11, 12, 9, 8, 4, 7, 3, 0, 6, 8, 3, 2]}, "mean_frequency_cm-1": 401, "mean_frequency_by_element_cm-1": {"Y": 186, "Fe": 257, "Al": 475, "O": 461}, "debye_temperature_of_the_mean_frequency_K": 770, "widest_gap_cm-1": 68, "branch_groups": [{"branches": 192, "range_cm-1": [0, 596], "kinetic_energy_percent": {"O": 57, "Y": 19, "Fe": 12, "Al": 12}}, {"branches": 48, "range_cm-1": [664, 836], "kinetic_energy_percent": {"O": 71, "Al": 28}}], "zero_point_energy_meV_per_atom": 74.6, "vibrational_free_energy_meV_per_atom": {"50 K": 75, "100 K": 74, "200 K": 67, "298 K": 54, "600 K": -21, "1000 K": -174}, "vibrational_entropy_J_per_K_mol_atoms": {"50 K": 0.5, "100 K": 2.9, "200 K": 9.6, "298 K": 16.0, "600 K": 30.6, "1000 K": 42.6}, "isochoric_heat_capacity_J_per_K_mol_atoms": {"50 K": 1.5, "100 K": 6.0, "200 K": 13.8, "298 K": 18.1, "600 K": 22.8, "1000 K": 24.1}, "isochoric_specific_heat_at_298_K_J_per_g_K": 0.556, "mean_on_site_force_constant_N_per_m": {"Y": 222, "Fe": 257, "Al": 434, "O": 230}, "rms_displacement_along_one_axis_at_298_K_Å": {"Y": 0.063, "Fe": 0.061, "Al": 0.06, "O": 0.07}, "rms_displacement_along_one_axis_at_0_K_Å": {"Y": 0.035, "Fe": 0.038, "Al": 0.042, "O": 0.052}}, "ground_state": {"method": "r²SCAN+U", "program": "dft", "energy_above_hull_meV_per_atom": 5, "magnetic_order": "antiferromagnetic"}, "notes_on_the_results": {"notes": ["The optical frequencies at Γ are without the shift of the longitudinal modes, which takes none above the highest.", "The zone's boundary is listed only where a wave doubles the cell. The softest mode there has 54% of its kinetic energy on Y, 19% on O and 19% on Fe.", "The forces are those of its calculated antiferromagnetic order at 0 K."]}, "run_times": {"this_property": ["r²SCAN+U single point, 54 runs (spin-polarised): from 83 s (80 atoms, 32 k-points) to 10 min (160 atoms, 16 k-points) on 16 vCPUs, summing to 4.4 h.", "PBEsol+U single point, 2 runs (80 atoms, spin-polarised): 23 s (45 k-points) and 31 s (3×3×3 k-mesh) on 16 vCPUs.", "PBEsol+U relaxation (80 atoms, 3×3×3 k-mesh, spin-polarised, 6 steps): 28 s on 16 vCPUs (AMD EPYC).", "PBEsol+U single point with band energies, 2 runs (80 atoms, 45 k-points, spin-polarised): 50 s (bands at 15 k-points) and 68 s (bands at 11 k-points) on 16 vCPUs.", "PBEsol+U DFPT permittivity and Born charges with their ground state (80 atoms, 3×3×3 k-mesh, further k-points of its own for the field's response, spin-polarised): 7.9 min on 16 vCPUs (Intel Xeon).", "phonopy, phonon spectrum and thermal properties from given force constants (80 atoms): 19 s on 4 vCPUs (AMD EPYC).", "phonopy, phonon density of states from given force constants (80 atoms): 7 s on 4 vCPUs (AMD EPYC).", "phonopy, phonon dispersion from given force constants (80 atoms): 4 s on 4 vCPUs (AMD EPYC).", "Together these used 73 vCPU-hours."]}}